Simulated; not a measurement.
{"material": "amorphous Sn₇₃In₂₇ oxide", "family": "amorphous oxide semiconductors", "design": {"base": "Sn", "second": "In", "second_percent": 27, "third": null, "third_percent": 0, "fourth": null, "fourth_percent": 0}, "nominal_atomic_percent": {"In": 9.42, "O": 65.1, "Sn": 25.48}, "method": "The learned potential PET-MAD-S 1.6 cooled 6 melts of about 102 atoms (starting temperature 3400 to 4000 K) at 75 to 88 K/ps, with its pressure corrected to DFT's, to 45% of their starting temperature, and then to 300 K in a few ps. r²SCAN+rVV10 then relaxed each glass's atoms and volume at 0 K. Springs kept the hot anions from pairing. So fast a quench leaves more disorder than a real glass has, and the composition may really crystallise or unmix. VASP then calculated the cells in r²SCAN+rVV10 at one k-point, without spin. A cell counts as relaxed if no force is over 0.15 eV/Å. A learned potential proposes how the ions follow a strain or a field, and directions in which it slides are pinned. That can leave one cell's modulus a fifth too high. The moduli are Voigt's averages, an upper bound. Neighbours are counted within 1.32 times the cation's usual distance to its three nearest anions, and their means are over the cations. The mean bond length averages each kind of bond's median. The formation energy is from the elements' crystals and molecules, whose runs had their own cutoff and k-meshes, with no correction. The electrons' responses are plain r²SCAN's. ε∞ is from our DFT code, by perturbation theory on a 3×3×3 mesh, with the cells as VASP had relaxed them. The ions' part of κ is VASP's, with Born charges from a finite field at one k-point. The spectrum is VASP's, of independent electrons on a 3×3×3 mesh, with the empty bands raised by HSE06's shift. Tauc's line is fitted where α is 30,000 to 200,000 per cm, and no gap is given where it ends well below the cells' lowest transitions. The index is at 633 nm, from our DFT code's ε∞, with that spectrum's dispersion.", "check_against_measurements": {"summary": "Against measurements on dense films and bulk glasses of oxides and oxynitrides, this method's mean error, and its root-mean-square error in a change, were: density 1% low and 5% (45 cases); Young's modulus 18% low and 21% (29 cases); index 1% high and 3% (34 cases); dielectric constant κ 3% low and 37% (76 cases); Tauc gap 13% low and 23% (31 cases, and 1 with no value). Over amorphous materials of all sorts, they were 1% high and 2% for 50 bond lengths, and 1% high and 13% for 53 coordination numbers. No formation energy or thermal conductivity was compared. Those cases had ε∞ from VASP's finite field at one k-point, so the index and κ with our DFT code's ε∞ haven't been compared with measurements.", "properties": {"density": {"bar": "met", "least_change_taken_as_resolved": "12%"}, "Young's modulus": {"bar": "missed, with an error in a change of 21% (23% among films), against a bar of 11% and 64% for predicting no change", "least_change_taken_as_resolved": "26%"}, "refractive index": {"bar": "missed, with an error in a change of 4.1% among films, against a bar of 3.5% and 19% for predicting no change", "least_change_taken_as_resolved": "7%"}, "dielectric constant κ": {"bar": "missed, with an error in a change of 37% (45% among films), against a bar of 15% and 90% for predicting no change", "least_change_taken_as_resolved": "57%"}, "mean bond length": {"bar": "missed, with an error in a change of 2.7% among films, against a bar of 2% and 22% for predicting no change", "least_change_taken_as_resolved": "4%"}, "mean coordination number": {"bar": "missed, with an error in a change of 13% (15% among films), against a bar of 10% and 69% for predicting no change", "least_change_taken_as_resolved": "17%"}}}, "density_g_per_cm3": {"mean": 6.75, "standard_error": 0.042, "cells": 6}, "youngs_modulus_gpa": {"mean": 124.051, "standard_error": 2.049, "cells": 6}, "refractive_index": {"mean": 2.182, "standard_error": 0.015, "cells": 4}, "static_dielectric_constant": {"mean": 16.525, "standard_error": 1.034, "cells": 4}, "tauc_gap_ev": {"mean": 2.051, "standard_error": 0.05, "cells": 4}, "mean_coordination": {"mean": 5.901, "standard_error": 0.044, "cells": 6}, "mean_bond_length_angstrom": {"mean": 2.097, "standard_error": 0.003, "cells": 6}, "formation_energy_ev_per_atom": {"mean": -1.759, "standard_error": 0.004, "cells": 6}, "reuss_lower_bound_on_youngs_modulus_gpa": 117.6, "neighbours": {"In": {"O": {"number": 6.0, "median_distance_angstrom": 2.181}}, "O": {"In": {"number": 0.877, "median_distance_angstrom": 2.181}, "Sn": {"number": 2.29, "median_distance_angstrom": 2.065}}, "Sn": {"O": {"number": 5.865, "median_distance_angstrom": 2.065}}}, "spectrum": {"note": "Near and below the gap it includes the defect states that so fast a quench leaves.", "photon_energy_ev": [1.1, 1.6, 2.1, 2.6, 3.1, 3.6, 4.1, 4.6, 5.1], "epsilon_2": [0.0, 0.0, 0.031, 0.185, 0.425, 0.845, 1.106, 1.355, 1.566]}, "notes_on_the_results": {"remarks": ["HSE06's highest filled and lowest empty levels at Γ, which may be a defect's, lie 2.16, 1.85, 1.88, 1.88 eV apart in the cells. It puts the six levels on each side of the gap 1.11 eV further apart, on average, than r²SCAN does.", "Tauc's line is fitted to the cells' mean r²SCAN spectrum of independent electrons, raised by that much, where α is 30,000 to 200,000 cm⁻¹. α first reaches 10,000 cm⁻¹ at 2.55 eV and 100,000 cm⁻¹ at 4.10 eV.", "The cells' own indices are 2.141, 2.197, 2.179, 2.212, and those cells' mean density is 6.758 g/cm³.", "These cells' mean spectrum absorbs at the index's wavelength (α is about 2,000 cm⁻¹), so that figure is the real part."]}, "run_times": ["r²SCAN response to a field in our DFT code, 4 runs (98 to 103 atoms): 28 to 31 s each on one H100."]}